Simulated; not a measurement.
{"formula": "Mg4PtCu", "space_group": "I422", "property": "orbital make-up of the electronic states", "method": {"name": "r²SCAN, with Löwdin's projections of the states", "program": "our DFT code", "known_error": "In our tests on 61 crystals, our DFT code and VASP agreed within 0.05 eV on a centre and 1 point on a share nine times in ten, but another choice of orbitals often changes a share by 10 to 60% of itself, and typically moves a centre by 0.1 eV, or by 0.3 for an early metal's d and 0.7 for a metal's p."}, "notes": ["Our DFT code projects the states on free atoms' orbitals, made orthogonal by Löwdin's method, and our own script averages over energy, so counts and shares are approximate.", "A shell's centre is the mean energy of the middle 80% of its filled states, over all its element's atoms, and its marks are the means around their 10% and 90% points. Its count includes its share of the bonds, so a formally empty shell has one too.", "Energies are from the Fermi level, and states are counted down to −12 eV. A shell may have gaps between its marks, so its centre is a mean and needn't be a level. Weight in a distant band can pull a mark far out, and the centre too.", "Densities of states are of both spins, and are converged to about 5%, except beside narrow peaks and in dips. Those at the Fermi level are averaged over about 0.1 eV, so beside a steep edge they take in its tail.", "These states are calculated without spin–orbit coupling, which would split Pt 5d."], "caution": "Some of these results are doubtful; see the notes after them.", "values": {"filled_shells": {"Pt 5d": {"electrons_per_atom": 9.5, "centre_eV": -3.66, "lower_mark_eV": -4.6, "upper_mark_eV": -2.2}, "Cu 3d": {"electrons_per_atom": 9.8, "centre_eV": -3.31, "lower_mark_eV": -4.3, "upper_mark_eV": -2.4}}, "states_at_the_fermi_level_per_eV_per_atom": 0.36, "mean_states_per_eV_per_atom_in_ranges_from_the_fermi_level": {"−1.5 to 0 eV": 0.33, "−0.3 to 0 eV": 0.4, "0 to 0.3 eV": 0.36, "0 to 1.5 eV": 0.32}, "shares_at_the_fermi_level_percent": {"Pt 5d": 8, "Cu 3d": 2, "the rest": 90}, "states_at_the_fermi_level_per_eV_per_atom_of_its_element": {"Pt 5d": 0.17, "Cu 3d": 0.052}}, "structure": {"cell": {"a": 6.409, "c": 5.303}, "sites": [["Mg", "8j", 0.3285, 0.8285, 0.25], ["Pt", "2a", 0, 0, 0], ["Cu", "2b", 0, 0, 0.5]], "relaxed_in": "r²SCAN", "starting_structure": "a calculated one from the Alexandria database"}, "ground_state": {"method": "r²SCAN", "program": "our DFT code", "energy_above_hull_meV_per_atom": 23, "magnetic_order": "none"}, "notes_on_the_results": {"notes": ["Within 1.5 eV of the Fermi level the density of states, per eV and atom and averaged over about 0.1 eV, is highest (0.42) at −0.10 eV. Within 1.5 eV of the Fermi level it is lowest (0.25) at −0.40 eV.", "The rest of the states lies in shells that aren't named, such as most elements' outer s, or in no orbital, as between the atoms. At the Fermi level it is so large that the named shells are a poor description. Most metals' empty p shells aren't projected on, so their neighbours' counts and shares take in part of that weight."]}, "run_times": {"this_property": ["Our DFT code, r²SCAN single point with density of states (6 atoms, 9×9×9 k-mesh, 16×16×16 k-mesh for the density of states): 19 s on 16 vCPUs (AMD EPYC)."]}}